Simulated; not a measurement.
{"formula": "MnInF3", "space_group": "Pm-3m", "property": "electric field gradients and quadrupole couplings", "method": {"name": "r²SCAN+U (U = 1.7 eV on Mn)", "program": "dft", "known_error": "In our tests on 74 crystals, none a known magnet or with a U, 83 quadrupole couplings lay typically 10% from the measured ones, but small ones can be far off, and in four salts with nearly degenerate d orbitals Fe's Mössbauer splittings were mostly 1.6 to 3 times too large."}, "notes": ["The gradients are for atoms at rest. Vzz is the tensor's principal value of largest size.", "Spin–orbit coupling is left out, which can move the gradients at and beside In. In our tests it moved some heavy elements' by next to nothing, and Bi's in Bi₂Se₃ by over half.", "The gradients are those of the magnetic state, whose order, uneven filling of the orbitals or slight distortion can give a site a gradient or an asymmetry that the structure's symmetry forbids. Where it makes a site's atoms differ, the largest is given.", "The remaining notes are on the crystal's structure and ground state.", "In our tests on five chlorides and bromides, the gap in r²SCAN with a U was up to 1.5 eV too narrow. We have tested no fluoride, whose gap may be several eV too narrow.", "r²SCAN+U can choose the wrong magnetic order, or give one to a crystal that really has none."], "caution": "The crystal's structure or ground state is in some doubt; see the notes after the results.", "structure": {"cell": {"a": 4.24}, "sites": [["Mn", "1a", 0, 0, 0], ["In", "1b", 0.5, 0.5, 0.5], ["F", "3d", 0.5, 0, 0]], "relaxed_in": "r²SCAN+U (U = 1.7 eV on Mn)", "starting_structure": "a calculated one from the Materials Project"}, "values": {"sites": {"Mn": {"Vzz_1e21_V_per_m2": 0.0}, "In": {"Vzz_1e21_V_per_m2": 0.0}, "F": {"Vzz_1e21_V_per_m2": 5.54, "asymmetry": 0.0, "Vzz_axis": "along ⟨100⟩ (towards a neighbouring Mn)"}}}, "ground_state": {"method": "r²SCAN+U", "program": "dft", "energy_above_hull_meV_per_atom": 60, "magnetic_order": "antiferromagnetic"}, "notes_on_the_results": {"notes": ["Among the atoms of F, Vzz lies along 3 different directions.", "By Löwdin's projections, F's p orbital along the axis of Vzz holds 1.87 electrons, and the two across it 1.91 each on average. These counts move charge from anions to cations, so they compare only between sites with like neighbours, and to about 0.03 electron. In our tests an imbalance of under 0.2 electron followed the gradient poorly.", "The remaining notes are on the crystal's structure and ground state.", "Another structure of this formula, one from the Materials Project in space group R3m, lies 7 meV per atom below the crystal."]}, "run_times": {"this_property": ["r²SCAN+U single point with electric field gradients (10 atoms, 6×6×6 k-mesh, spin-polarised): 14 s on 4 vCPUs (AMD EPYC).", "r²SCAN+U single point (10 atoms, 6×6×6 k-mesh, spin-polarised): 16 s on 4 vCPUs (AMD EPYC).", "Together these used 2.0 vCPU-minutes."]}}